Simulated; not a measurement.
{"formula": "VAgAl", "space_group": "P4/nmm", "property": "Bader charges", "method": {"name": "r²SCAN, with Bader's analysis of the density", "program": "our DFT code", "known_error": "In our tests on over 100 crystals, our DFT code's and VASP's mean charges of an element differed by 0.01 e in the median, and by about 0.3 e at most, in perchlorates, where our DFT code's match a calculation with all the electrons."}, "notes": ["A Bader charge is not an oxidation state: in a salt it's usually smaller, and in an alloy it also counts how the atoms share the space.", "Our own script averages the atoms' charges, and gives any maximum of the density on a bond between two like atoms of a non-metal or metalloid to those atoms.", "Electrons between the atoms, as in an electride, count as an atom's unless the density has a maximum there."], "values": {"mean_charges_e": {"V": 0.09, "Ag": -0.74, "Al": 0.65}, "mean_basin_volumes_Å3": {"V": 13.1, "Ag": 20.3, "Al": 12.0}}, "structure": {"origin_choice": 2, "cell": {"a": 3.121, "c": 9.331}, "sites": [["V", "2c", 0.25, 0.25, 0.0599], ["Ag", "2c", 0.25, 0.25, 0.3969], ["Al", "2c", 0.25, 0.25, 0.7721]], "relaxed_in": "r²SCAN", "starting_structure": "a calculated one from the Alexandria database"}, "ground_state": {"method": "r²SCAN", "program": "our DFT code", "energy_above_hull_meV_per_atom": 66, "magnetic_order": "none"}, "run_times": {"this_property": ["Our DFT code, r²SCAN single point with Bader charges (6 atoms, 968 k-points): 28 s on 4 vCPUs (AMD EPYC)."]}}